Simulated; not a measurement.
{"formula": "BaTe", "space_group": "Fm-3m", "property": "point defect", "of": {"defect": "Sb on Te's site"}, "method": {"name": "DD-RSH-CAM supercell at one k-point, with the atoms held where r²SCAN+rVV10 left them after a search in PBEsol, and corrected for its size", "program": "VASP 6.6.1, with our DFT code for the band gap and the permittivities, and pydefect 0.10.1 for the correction", "known_error": "Four deep acceptors' levels were 0.4 to 1.2 eV deeper than measured."}, "notes": ["Charges from +3 to −1 were calculated, in a supercell of 54 atoms whose images lie 14.9 Å apart. There, at one mean-value k-point, away from Γ, VASP relaxed 22 defect structures with PBEsol, and then, with r²SCAN+rVV10, the best at each charge that the defect held. A relaxation stops, often at its first step in the second functional, once it is predicted to gain under 4 meV more in the first or 8 meV in the second, and that gain is counted. One that runs out of steps may have up to 50 meV left. The size correction (after Kumagai and Oba) uses a static permittivity of 11.1.", "The remaining notes are on the crystal's structure and ground state.", "The gap in r²SCAN+rVV10 is typically 20 to 30% too narrow, by our tests.", "With spin–orbit coupling a gap in r²SCAN+rVV10 is usually too narrow, so it needn't be nearer the real one than the gap without."], "caution": "Some of these results are doubtful; see the notes after them.", "values": {"host_band_gap_eV": 2.76, "stable_charges": [3, 1, 0, -1], "transition_levels": [{"charges": "+3/+1", "above_valence_band_eV": 0.43, "below_conduction_band_eV": 2.33}, {"charges": "+1/0", "above_valence_band_eV": 0.47, "below_conduction_band_eV": 2.29}, {"charges": "0/-1", "above_valence_band_eV": 1.14, "below_conduction_band_eV": 1.61}]}, "structure": {"cell": {"a": 7.016}, "sites": [["Ba", "4a", 0, 0, 0], ["Te", "4b", 0.5, 0.5, 0.5]], "relaxed_in": "r²SCAN+rVV10", "starting_structure": "a measured one from the Crystallography Open Database"}, "ground_state": {"method": "r²SCAN+rVV10", "program": "our DFT code", "energy_above_hull_meV_per_atom": 0, "magnetic_order": "none"}, "notes_on_the_results": {"notes": ["VASP then ran DD-RSH-CAM on five of the defect's structures and on the perfect cell, with the atoms held. Those are the states that were stable in r²SCAN or might become so, and the hybrid hasn't tested any other charge. The valence-band top is the perfect cell's highest level, moved by r²SCAN's step from its k-point to the true top, and the gap of 2.8 eV is DD-RSH-CAM's by our DFT code. These values leave out spin–orbit coupling, which narrows the ground state's gap by 0.26 eV. DD-RSH-CAM's share of exact exchange falls from 100% at short range to 19% at long range, which is the inverse of the crystal's electronic permittivity, and is half way between at 0.4 Å.", "As the Fermi level rises through the gap, the defect's charge goes from +3 to +1, then 0, then −1. (+3/+1) lies 0.43 eV above the valence-band top and 2.33 eV below the conduction-band bottom. It takes more than one electron at once (negative U), and there the charge +2 lies 0.17 eV higher. (+1/0) lies 0.47 eV above the valence-band top and 2.29 eV below the conduction-band bottom. (0/−1) lies 1.14 eV above the valence-band top and 1.61 eV below the conduction-band bottom.", "Counting from the valence-band top, the study from r²SCAN+rVV10's energies, in HSE06's gap of 2.3 eV, has (+1/0) at 0.37 eV; (0/−1) at 1.02 eV. That puts (+1/0) 1.93 eV and (0/−1) 1.28 eV below HSE06's conduction-band bottom.", "At a charge of −1, it has 6 Ba at 3.43 Å, where Te had 6 Ba at 3.51 Å. At a charge of 0, with one unpaired electron and 75% of the atoms' spin on one Sb, it has 6 Ba at 3.52 Å, where Te had 6 Ba at 3.51 Å. At a charge of +1, with two unpaired electrons and 72% of the atoms' spin on one Sb, it has 6 Ba at 3.64 Å, where Te had 6 Ba at 3.51 Å. At a charge of +3, it has 2 Te at 2.84 Å and 3 Ba at 3.23 to 3.49 Å, where Te had 6 Ba at 3.51 Å (of which 3 Ba are now 5.06 to 5.57 Å away), and lies 2.3 Å off the site, and one Ba atom has moved 1.0 Å away from the defect's site.", "Each charge's spin was chosen at a k-point that splits degenerate levels, and in PBEsol unless another came close there, so a higher one may be the true one. At a charge of +3 it has moved so far that it is really an interstitial beside a vacancy. Only the nearest neighbours are listed, so longer bonds may be left out."]}, "run_times": {"this_property": ["Our DFT code, r²SCAN DFPT permittivity and Born charges with their ground state (2 atoms, 6×6×6 k-mesh, further k-points of its own for the field's response): 15 s on 4 vCPUs (Intel Xeon).", "Our DFT code, RPA@r²SCAN dielectric matrix at one q-point with its ground state (2 atoms, 2×2×2 k-mesh, 775 empty bands, 150 eV screening cutoff): 5 s on 4 vCPUs (AMD EPYC).", "Our DFT code, DD-RSH-CAM single point (2 atoms, 5×5×5 k-mesh): 5 s on 16 vCPUs (AMD EPYC).", "Our DFT code, DD-RSH-CAM's screened stand-in single point with band energies (2 atoms, 5×5×5 k-mesh, bands at 1 k-point): 33 s on 16 vCPUs (Intel Xeon).", "Our DFT code, r²SCAN single point, 2 runs (2 atoms): 5 s (5×5×5 k-mesh) and 5 s (432 k-points) on 4 vCPUs (AMD EPYC).", "Our DFT code, r²SCAN single point with band energies, 4 runs (2 atoms): from 3 s (5×5×5 k-mesh, bands at 12 k-points) to 5 s (6×6×6 k-mesh, bands at 4 k-points) on 4 vCPUs, summing to 16 s.", "Our DFT code, HSE06 single point with band energies (2 atoms, 5×5×5 k-mesh, bands at 1 k-point): 9 s on 16 vCPUs (AMD EPYC).", "Our DFT code, r²SCAN DFPT Γ-point phonons, permittivity and Born charges with their ground state (2 atoms, 6×6×6 k-mesh, further k-points of its own for the field's response): 11 s on 4 vCPUs (Intel Xeon 6975P-C).", "pydefect, finite-size charge corrections, 28 runs: 2 to 6 s each on 4 vCPUs, summing to 79 s.", "Its runs, timed or not, include those on the perfect crystal, and the semilocal search for the defect's structures."]}}